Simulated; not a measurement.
{"formula": "MoCoB", "space_group": "Pnma", "property": "pair of antisites", "of": {"defect": "Co and Mo on each other's sites", "charge": 0}, "method": {"name": "r²SCAN supercell, relaxed in a fixed cell", "program": "dft", "known_error": "It wasn't checked against measurement; in our tests larger cells changed it by up to 0.52 eV, and may change it by more where the two atoms aren't neighbours or leave their sites."}, "notes": ["Two nearby atoms of unlike elements, from among B, Co and Mo, were exchanged in a supercell of 72 atoms that repeats every 9.3 Å, and all atoms were relaxed in the fixed cell.", "The remaining notes are on the crystal's structure and ground state.", "r²SCAN puts the magnetic metals Cr, Fe and Co too low in energy beside many of their compounds, so one that has been made can seem unstable, most of all where that element is among its competing phases."], "values": {"energy_to_exchange_two_nearby_atoms_eV": 3.13}, "structure": {"cell": {"a": 5.708, "b": 3.223, "c": 6.565}, "sites": [["Mo", "4c", 0.027, 0.25, 0.174], ["Co", "4c", 0.143, 0.25, 0.5577], ["B", "4c", 0.2732, 0.25, 0.8755]], "relaxed_in": "r²SCAN", "starting_structure": "a measured one from the Crystallography Open Database"}, "ground_state": {"method": "r²SCAN", "program": "dft", "energy_above_hull_meV_per_atom": 5, "magnetic_order": "none"}, "notes_on_the_results": {"notes": ["The cheapest pair that stays exchanged is Co–Mo (2.60 Å), whose exchange takes 3.13 eV.", "The mean distance to the atoms that were nearest to each site goes from 2.12 to 2.26 Å with Mo on Co's site (4 B, which end at 2.19 to 2.37 Å) and from 2.49 to 2.48 Å with Co on Mo's site (1 Mo, 4 Co and 5 B, which end at 2.32 to 2.62 Å).", "The exchanged atoms' moments: Co +1.4 μB, against +0.0 on its own site. Each is counted in a sphere whose size follows the atom's shortest bond, so part of a change can come from that. It has a moment of 1.37 μB.", "A learned potential (PET-OMat) gave DFT its first guesses, and found no other low minimum by pushing the atoms around this pair, leaving aside any in which it goes back. Also relaxed: Co–Mo (2.58 Å), 0.07 eV higher; Co–Mo (2.59 Å), 0.08 eV higher; Co–Mo (2.67 Å), 0.23 eV higher; B–Co (2.21 Å), 0.26 eV higher; B–Co (2.06 Å), 0.40 eV higher; B–Co (2.16 Å), 0.84 eV higher; B–Mo (3.29 Å), 6.09 eV higher. Part of that comparison is only on the relaxation's coarser k-points. B–Mo (2.41 Å) and B–Mo (2.37 Å) don't count, since on relaxing one of the two atoms goes back to its own site."]}, "run_times": {"this_property": ["The learned potential PET-OMat, relaxations of a supercell with an antisite pair, 2 runs (72 atoms): 53 s (9 defect positions) and 54 s (1 defect position) on 16 vCPUs (AMD EPYC).", "r²SCAN relaxation in a fixed cell, 18 runs (72 atoms, 24 k-points): from 65 s (5 steps) to 4.5 min (18 steps) on 16 vCPUs (AMD EPYC), summing to 42 min.", "r²SCAN single point, 21 runs: from 48 s (12 atoms, 1,470 k-points) to 22 min (72 atoms, 245 k-points, spin-polarised) on 16 vCPUs (AMD EPYC), summing to 1.7 h.", "r²SCAN single point (12 atoms, 144 k-points): 13 s on 4 vCPUs (AMD EPYC).", "Together these used 40 vCPU-hours.", "Its runs, timed or not, include those on the perfect crystal."]}}